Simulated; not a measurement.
{"formula": "AcRh2Al5", "space_group": "Immm", "property": "orbital make-up of the electronic states", "method": {"name": "r²SCAN, with Löwdin's projections of the states", "program": "our DFT code", "known_error": "In our tests on 61 crystals, our DFT code and VASP agreed within 0.05 eV on a centre and 1 point on a share nine times in ten, but another choice of orbitals often changes a share by 10 to 60% of itself, and typically moves a centre by 0.1 eV, or by 0.3 for an early metal's d and 0.7 for a metal's p."}, "notes": ["Our DFT code projects the states on free atoms' orbitals, made orthogonal by Löwdin's method, and our own script averages over energy, so counts and shares are approximate.", "A shell's centre is the mean energy of the middle 80% of its filled states, over all its element's atoms, and its marks are the means around their 10% and 90% points. Its count includes its share of the bonds, so a formally empty shell has one too.", "Energies are from the Fermi level, and states are counted down to −12 eV, or −17 for Ac 6d and Al 3p. A shell may have gaps between its marks, so its centre is a mean and needn't be a level. Weight in a distant band can pull a mark far out, and the centre too.", "Densities of states are of both spins, and are converged to about 5%, except beside narrow peaks and in dips. Those at the Fermi level are averaged over about 0.1 eV, so beside a steep edge they take in its tail.", "The rest of the states lies in shells that aren't named, such as most elements' outer s, or in no orbital, as between the atoms. Most metals' empty p shells aren't projected on, so their neighbours' counts and shares take in part of that weight.", "The d shell of Ac is wide enough to take in part of the neighbours' states, so its weight in the filled states and at the Fermi level can be too high.", "The f shell of Ac is empty in the free atom, so its count is mixed in from other states, and its weight in the filled states and at the Fermi level depends much on the projection.", "The values leave out spin–orbit coupling."], "structure": {"cell": {"a": 4.144, "b": 7.279, "c": 10.014}, "sites": [["Ac", "2a", 0, 0, 0], ["Rh", "4j", 0.5, 0, 0.2647], ["Al", "2d", 0.5, 0, 0.5], ["Al", "8l", 0, 0.1866, 0.3383]], "relaxed_in": "r²SCAN", "starting_structure": "a calculated one from the Open Quantum Materials Database"}, "values": {"filled_shells": {"Ac 6d": {"electrons_per_atom": 2.2, "centre_eV": -2.54, "lower_mark_eV": -6.4, "upper_mark_eV": -0.5}, "Ac 5f": {"electrons_per_atom": 0.4, "centre_eV": -2.74, "lower_mark_eV": -6.2, "upper_mark_eV": -0.4}, "Rh 4d": {"electrons_per_atom": 8.5, "centre_eV": -3.04, "lower_mark_eV": -4.7, "upper_mark_eV": -1.3}, "Al 3p": {"electrons_per_atom": 2.0, "centre_eV": -3.34, "lower_mark_eV": -7.3, "upper_mark_eV": -0.6}}, "states_at_the_fermi_level_per_eV_per_atom": 0.4, "mean_states_per_eV_per_atom_in_ranges_from_the_fermi_level": {"−1.5 to 0 eV": 0.53, "−0.3 to 0 eV": 0.41, "0 to 0.3 eV": 0.36, "0 to 1.5 eV": 0.31}, "shares_at_the_fermi_level_percent": {"Al 3p": 46, "Rh 4d": 24, "Ac 6d": 15, "Ac 5f": 4, "the rest": 12}, "states_at_the_fermi_level_per_eV_per_atom_of_its_element": {"Ac 6d": 0.47, "Ac 5f": 0.11, "Rh 4d": 0.38, "Al 3p": 0.29}}, "ground_state": {"method": "r²SCAN", "program": "our DFT code", "energy_above_hull_meV_per_atom": 0, "magnetic_order": "none"}, "notes_on_the_results": {"notes": ["Within 1.5 eV of the Fermi level the density of states, per eV and atom and averaged over about 0.1 eV, is highest (0.66) at −0.95 eV. Within 1.5 eV of the Fermi level it is lowest (0.27) at +1.40 eV."]}, "run_times": {"this_property": ["Our DFT code, r²SCAN single point with density of states (8 atoms, 10×10×10 k-mesh, 18×18×18 k-mesh for the density of states): 46 s on 16 vCPUs (Intel Xeon)."]}}